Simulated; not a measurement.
{"formula": "BaNiF5", "space_group": "P2_12_12_1", "property": "relaxed structure and formation energy", "method": {"name": "r²SCAN+U (U = 2.4 eV on Ni)", "program": "dft", "known_error": "On oxides and halides with a U in our tests, it missed measured formation enthalpies by 0.03 eV per atom and volumes by 1% on average. Its competing phases and elements may have used one too. Put on one zero, their energies agreed within 0.13 meV per atom in nine of ten, but about one magnetic run in fifty ended in another state."}, "notes": ["A learned potential took the relaxation's first steps, and DFT finished it. No distortion of lower symmetry was looked for, except any that an order of spins or orbitals brings, so the crystal may be unstable against one.", "The hull is built from a list of measured and predicted phases of these elements, in the same method. Most of those were relaxed by a learned potential and then loosely by DFT, which in a few left the potential's cell as it was.", "The energies of the metals with a U, and of O₂, F₂ and Cl₂, each have a shift that is fitted to measured formation enthalpies.", "In our tests on fluorides of Cr and Co, the method favoured the metal's higher valence by about 0.2 eV per metal atom, which bears on the energy above the hull.", "A label such as F1 counts that element's sites, in the structure's order.", "The formation energy is relative to bcc Ba, Ni's fitted energy and F₂'s fitted energy.", "In our tests on five chlorides and bromides, the gap in r²SCAN with a U was up to 1.5 eV too narrow. We have tested no fluoride, whose gap may be several eV too narrow.", "r²SCAN+U can choose the wrong magnetic order, or give one to a crystal that really has none."], "caution": "Some of these results are doubtful; see the notes after them.", "values": {"formation_energy_eV_per_atom": -2.959, "energy_above_hull_meV_per_atom": 0, "band_gap_eV": 1.35, "gap_is_direct": false, "least_direct_gap_eV": 1.36, "density_g_per_cm3": 5.1, "volume_Å3_per_atom": 13.54, "magnetic_order": "ferromagnetic", "kind_of_order_is_decided_in_this_method": true, "net_moment_μB_per_formula_unit": 1.0, "dimensions_of_bonding": 3, "is_polar": false, "nearest_neighbours_Å": {"Ni–F": 1.79, "Ba–F": 2.64}, "neighbours": {"Ba": "12 F at 2.64 to 3.00 Å [BaF₁₂ cuboctahedron]", "Ni": "6 F at 1.79 to 2.05 Å [NiF₆ octahedron, uneven bonds, angles 85 to 95°]", "F1": "1 Ni at 1.79 Å and 2 Ba at 2.73 Å", "F2": "2 Ni at 1.83 and 2.05 Å (135° apart) and 1 Ba at 2.85 Å", "F3, F4 and F5": "1 Ni at 1.81 to 1.97 Å and 3 Ba at 2.64 to 3.00 Å"}, "shortest_distances_of_other_pairs_Å": {"Ba–Ni": 3.51, "Ni–Ni": 3.59}, "lowest_mixture_of_other_formulas": [{"formula": "BaNiF6", "space_group": "R-3m", "share_of_atoms": 0.571, "formation_energy_eV_per_atom": -2.687, "structure_is_from": "the Materials Project"}, {"formula": "Ba6Ni7F26", "space_group": "Immm", "share_of_atoms": 0.398, "formation_energy_eV_per_atom": -3.204, "structure_is_by_analogy": true}, {"formula": "BaF2", "space_group": "Fm-3m", "share_of_atoms": 0.031, "formation_energy_eV_per_atom": -4.197, "structure_is_from": "the Materials Project"}], "energy_above_that_mixture_meV_per_atom": -19}, "structure": {"cell": {"a": 4.801, "b": 5.72, "c": 13.809}, "sites": [["Ba", "4a", 0.2295, 0.1433, 0.1599], ["Ni", "4a", 0.1562, 0.1313, 0.4166], ["F", "4a", 0.0055, 0.8983, 0.4859], ["F", "4a", 0.0451, 0.8737, -0.0009], ["F", "4a", 0.1402, 0.6343, 0.1645], ["F", "4a", 0.1892, 0.1038, 0.8269], ["F", "4a", 0.208, 0.6298, 0.844]], "relaxed_in": "r²SCAN+U (U = 2.4 eV on Ni)", "before_relaxation": {"source": "a guess, made by putting other elements into another crystal's structure, and relaxing or resizing it with learned potentials", "space_group": "P2_12_12_1", "cell": {"a": 4.796, "b": 5.74, "c": 13.846}, "sites": [["Ba", "4a", 0.2271, 0.1453, 0.1603], ["Ni", "4a", 0.1572, 0.1341, 0.4162], ["F", "4a", 0.0069, 0.8948, 0.4838], ["F", "4a", 0.0487, 0.8681, 0.0032], ["F", "4a", 0.1349, 0.6306, 0.1701], ["F", "4a", 0.1762, 0.091, 0.8278], ["F", "4a", 0.2107, 0.619, 0.8443]]}}, "notes_on_the_results": {"notes": ["Through its 12 F, Ba shares faces with 2 Ba and 3 Ni, edges with 4 Ba and 1 Ni, and corners with 4 Ba and 2 Ni. Through its 6 F, Ni shares faces with 3 Ba, an edge with 1 Ba, and corners with 2 Ba and 2 Ni (Ni–F–Ni 135°).", "Learned potentials relaxed some other structures of this formula and put them higher, and DFT didn't calculate them. The nearest are in space groups P2_1/c and C2/c, and are estimated to lie about 60 and 100 meV per atom higher.", "The relaxed crystal is itself among the listed phases, one built by analogy with a form of BaMnF₅.", "Occupations of the d shells' natural orbitals, out of 1 for each spin, with U = 2.4 eV on Ni: Ni, majority 1.00 × 3, 0.99, 0.49 and minority 1.00 × 3, 0.31, 0.19.", "The electrons with a U may settle in several states, and this is the lowest that a search found in this cell.", "The band gap is indirect, from Γ to a point near k = (0.26, 0, 0). Both edges of the gap belong to the majority spin. The least direct gap within one spin lies at Γ. Here k is in the reciprocal axes of the conventional cell."]}, "run_times": {"relaxation_and_ground_state": ["The learned potential PET-OMat, first guess at the structure, which DFT may not use (28 atoms): 10 s on 4 vCPUs (AMD EPYC).", "r²SCAN+U single point, 11 runs (28 atoms): from 19 s (24 k-points, light settings) to 71 s (24 k-points, spin-polarised) on 4 vCPUs (AMD EPYC), summing to 9.7 min.", "r²SCAN+U single point, 16 runs (spin-polarised): from 20 s (28 atoms, 24 k-points, light settings) to 2.0 min (56 atoms, 60 k-points) on 16 vCPUs (AMD EPYC), summing to 9.9 min.", "r²SCAN+U search for the lowest filling of the orbitals, 3 runs (28 atoms, spin-polarised, light settings): from 42 s (8 k-points) to 6.4 min (9 k-points) on 4 vCPUs (AMD EPYC), summing to 10 min.", "r²SCAN+U relaxation (28 atoms, 24 k-points, spin-polarised, 7 steps): 35 s on 16 vCPUs (AMD EPYC).", "r²SCAN+U single point with band energies, 2 runs (28 atoms, 120 k-points, spin-polarised): 59 s (bands at 19 k-points) and 1.9 min (bands at 97 k-points) on 16 vCPUs (AMD EPYC).", "Together these used 4.9 vCPU-hours."]}}